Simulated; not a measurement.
{"formula": "PbWO4", "space_group": "I4_1/a", "property": "relaxed structure and ground state", "method": {"name": "PBE+D3", "program": "dft", "in_general": "The crystal is relaxed with density functional theory in a plane-wave PAW code, using PBE+D3, with spin. That is PBE, a GGA functional, with the D3(BJ) correction for dispersion forces. DFT starts from a learned potential's guess (PET-MAD or PET-OMat) where that lies near the starting structure, and from the starting structure too where the guess goes far. A few collinear magnetic orders are tried wherever a moment survives, and the relaxation keeps the starting symmetry unless such an order lowers it. All this is at 0 K, for perfectly ordered crystals, without zero-point energy, spin–orbit coupling or a Hubbard U.", "caveats": ["Spin–orbit coupling, which is left out, may narrow this gap. In our tests on 186 insulators with lead, pooled over methods from PBE and r²SCAN to hybrids and G₀W₀, it took 0.3 eV off the gap in the median, and up to 1.4."]}, "caution": "Some of these results are doubtful; see the notes after them.", "structure": {"origin_choice": 2, "cell": {"a": 5.495, "c": 12.123}, "sites": [["Pb", "4a", 0, 0.25, 0.125], ["W", "4b", 0, 0.25, 0.625], ["O", "16f", 0.141, 0.0169, 0.7071]], "relaxed_in": "PBE+D3", "starting_structure": "a measured one from the Crystallography Open Database", "before_relaxation": {"space_group": "I4_1/a", "origin_choice": 2, "cell": {"a": 5.432, "c": 12.048}, "sites": [["Pb", "4a", 0, 0.25, 0.125], ["W", "4b", 0, 0.25, 0.625], ["O", "16f", 0.1416, 0.0158, 0.7092]]}}, "values": {"volume_Å3_per_atom": 15.25, "density_g_per_cm3": 8.26, "formation_energy_eV_per_atom": -1.96, "band_gap_eV": 3.31, "least_direct_gap_eV": 3.41, "magnetic_order": "none"}, "measured": ["Measured at 290 K: a = 5.432 Å and c = 12.048 Å (Chipaux et al., Journal of Alloys and Compounds, 2001; COD 9009813). The relaxed volume is 3.0% larger. In the measured cell, the relaxed fractional coordinates put every atom within 0.03 Å of its measured place."], "notes_on_the_results": {"notes": ["Relaxed PbWO₄: space group I4_1/a, 12 atoms in the primitive cell, 15.25 Å³ per atom, 8.26 g/cm³", "Neighbours: Pb has 8 O (4 at 2.63 and 4 at 2.65 Å) [PbO₈ triangular dodecahedron]. W has 4 O at 1.80 Å [WO₄ tetrahedron]. O has 1 W at 1.80 Å and 2 Pb at 2.63 and 2.65 Å. The shortest Pb–W distance is 3.89 Å.", "Formation energy: −1.960 eV per atom, from fcc Pb (space group Fm-3m), bcc W (space group Im-3m) and O₂ molecules.", "D3's coefficients for W aren't steady in this crystal. As its lengths go from 85% to 102%, their change moves D3's energy by 38 meV per atom, by the program s-dftd3. In our tests of HSE06+D3, crystals in which it moved by over 8 meV per atom typically came out 2% larger in volume than in r²SCAN+rVV10, and others 3% smaller. So this cell and its energy may be false.", "Magnetism: no moments survive from a start with parallel spins.", "Band gap (PBE+D3): 3.31 eV, indirect, from a point near k = (0.33, 0.39, 0) to a point near k = (0.47, 0.02, 0). The least direct gap is 3.41 eV, at a point near k = (0.46, 0.01, 0). Spin–orbit coupling, which is left out, may narrow this gap. In our tests on 186 insulators with lead, pooled over methods from PBE and r²SCAN to hybrids and G₀W₀, it took 0.3 eV off the gap in the median, and up to 1.4. Here k is in the reciprocal axes of the conventional cell."], "on_the_method": {"caveats": ["D3's coefficients for W aren't steady in this crystal. As its lengths go from 85% to 102%, their change moves D3's energy by 38 meV per atom, by the program s-dftd3. In our tests of HSE06+D3, crystals in which it moved by over 8 meV per atom typically came out 2% larger in volume than in r²SCAN+rVV10, and others 3% smaller. So this cell and its energy may be false.", "D3's coefficients change steeply with this crystal's size, which may have given it a false cell, energy, modulus or magnetic order."]}}, "run_times": {"this_calculation": ["PBE+D3 single point (12 atoms, 75 k-points, spin-polarised): 5 s on 4 vCPUs (Intel Xeon).", "PBE+D3 relaxation (12 atoms, 75 k-points, 8 steps): 16 s on 4 vCPUs (Intel Xeon).", "PBE+D3 relaxation (12 atoms, 200 k-points, 2 steps): 4 s on 16 vCPUs (Intel Xeon).", "PBE+D3 single point with band energies, 3 runs (12 atoms, 75 k-points): from 7 s (bands at 51 k-points) to 17 s (bands at 21 k-points) on 4 vCPUs (Intel Xeon), summing to 39 s.", "s-dftd3, D3 dispersion energies at several volumes (12 atoms): 2 s on 4 vCPUs (AMD EPYC).", "Together these used 5.2 vCPU-minutes."]}}